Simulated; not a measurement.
{"formula": "Ho2Cu2O5", "space_group": "Pna2_1", "property": "band gap and magnetic moments under pressure", "method": {"name": "r²SCAN, from cells of slightly less and more volume with the shape and atoms relaxed, at 0 K", "program": "our DFT code", "known_error": "In our tests of r²SCAN on nine mostly stiff crystals without moments, the gap's dE/d ln V was on average 1.0 eV from the measured one and its dE/dP 7 meV per GPa, though a soft crystal's error per GPa can be many times that, and those tests say nothing of a magnet's slopes; none of those tests used our PAW files with 4f in the core."}, "notes": ["With 4f held in the core, the band edges are those of the other electrons, and the real crystal may have a 4f level between them.", "The remaining notes are on the crystal's structure and ground state.", "Ho is calculated as trivalent, with its 4f electrons held in the core, so their moment and levels are left out. Its PAW file is pslibrary's, regenerated with an added f projector that was set by agreement with VASP.", "r²SCAN can choose the wrong magnetic order, or give one to a crystal that really has none."], "caution": "Some of these results are doubtful; see the notes after them.", "values": {"gap_slope_with_pressure_meV_per_GPa": 4.5, "gap_slope_with_log_volume_eV": -0.6, "least_direct_gap_slope_with_log_volume_eV": -0.49, "log_moment_slope_with_log_volume": 0.08, "hydrostatic_bulk_modulus_GPa": 135}, "structure": {"cell": {"a": 10.765, "b": 3.472, "c": 12.404}, "sites": [["Ho", "4a", 0.043, 0.2193, 0], ["Ho", "4a", 0.2073, 0.218, 0.3286], ["Cu", "4a", 0.0114, 0.3419, 0.7166], ["Cu", "4a", 0.2379, 0.1537, 0.6127], ["O", "4a", 0.0721, 0.2785, 0.5666], ["O", "4a", 0.0755, 0.7244, 0.3555], ["O", "4a", 0.1248, 0.3392, 0.1644], ["O", "4a", 0.1749, 0.7221, 0.974], ["O", "4a", 0.1771, 0.2152, 0.7632]], "relaxed_in": "r²SCAN", "starting_structure": "a measured one from the Crystallography Open Database"}, "ground_state": {"method": "r²SCAN", "program": "our DFT code", "energy_above_hull_meV_per_atom": 31, "band_gap_eV": 1.46, "magnetic_order_without_4f_moments": "antiferromagnetic"}, "notes_on_the_results": {"notes": ["With 2% less and more volume (steps of 0.02 in ln V), and the shape and atoms relaxed, in the same magnetic order, the pressure changes by +2.76 and −2.63 GPa, which is a bulk modulus of 135 GPa. Each 1% of volume changes a by 0.30%, b by 0.43% and c by 0.27%.", "The r²SCAN gap changes by +12 meV when squeezed and by −12 meV when stretched, so dE/d ln V is −0.60 eV and dE/dP is 4.5 meV per GPa.", "The least direct gap changes by +9 meV when squeezed and by −10 meV when stretched, so its dE/d ln V is −0.49 eV and its dE/dP is 3.6 meV per GPa.", "The integral of the spin density's size, which is 0.24 μB per atom, changes by −0.15% when squeezed and by +0.16% when stretched, so d ln m/d ln V is 0.08.", "A slope of under 1 eV in the volume is within the method's error, so even its sign is unsure.", "The remaining notes are on the crystal's structure and ground state.", "Without a U, the gap in r²SCAN of a compound with moments on an open d shell can be several times too narrow."]}, "run_times": {"this_property": ["Our DFT code, r²SCAN relaxation in a fixed cell, 6 runs (36 atoms, 108 k-points, spin-polarised): from 3.8 min (2 steps) to 8.6 min (5 steps) on 16 vCPUs, summing to 35 min.", "Our DFT code, r²SCAN single point with band energies, 3 runs (36 atoms, 108 k-points, spin-polarised): from 2.4 min to 3.0 min (both of those: bands at 47 k-points) on 16 vCPUs (Intel Xeon), summing to 8.2 min.", "Together these used 12 vCPU-hours."]}}